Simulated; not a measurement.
{"formula": "CaPb2UO6", "space_group": "P2_1/c", "property": "Seebeck coefficient against doping and temperature", "of": {"carriers": "electrons"}, "method": {"name": "Boltzmann equation at a constant relaxation time, on HSE06's bands with spin–orbit coupling, as our own script fitted them to its levels and r²SCAN's", "program": "The DFT code and BoltzTraP2 26.3.1", "known_error": "In our only tests with gaps over 1 eV in r²SCAN, on three oxides and TiCoSb, whose gaps reach 2.2 eV, it fell short of all 14 measured coefficients, typically by a third. Our checks add no k-points between the lines that a note describes, so a value can occasionally be off by several times what they show, above all where many bands cross near an edge, as in a supercell."}, "notes": ["Each mass is that of one parabolic band with as many electrons and the same conductivity or Seebeck coefficient.", "The values without an axis are for grains of all orientations side by side. In so low a symmetry the axes are the conductivity's principal ones, which are found anew at each doping and temperature.", "While one sign of carrier conducts, the coefficient depends on how the relaxation time changes with energy, and not on its length. The second set of values has scattering in proportion to the density of states, which in doped crystals missed measurements by more, nearly always falling short, and sometimes had the wrong sign.", "Doping only moves the Fermi level in the static crystal's bands, which is crude at 10²¹ per cm³. Phonon drag and polarons are left out, and whether the crystal can be so doped or so heated isn't calculated.", "The remaining notes are on the crystal's structure and ground state.", "Where empty 5f levels set the gap, that in r²SCAN can be far narrower than a hybrid functional's, and we haven't tested it against measurement.", "With spin–orbit coupling a gap in r²SCAN is usually too narrow, so it needn't be nearer the real one than the gap without."], "caution": "Some of these results are doubtful; see the notes after them.", "values": {"net_doping_per_cm3": [1e+18, 1e+19, 1e+20, 1e+21], "seebeck_coefficient_microvolt_per_K": {"300 K": [-759, -561, -363, -168], "600 K": [-805, -607, -408, -208], "900 K": [-817, -618, -420, -217]}, "seebeck_coefficient_with_scattering_by_density_of_states_microvolt_per_K": {"300 K": [-722, -524, -327, -145], "600 K": [-805, -607, -409, -214], "900 K": [-827, -629, -430, -231]}, "seebeck_coefficient_by_axis_microvolt_per_K": {"best conducting": {"300 K": [-760, -562, -364, -167], "600 K": [-804, -605, -407, -206], "900 K": [-816, -617, -418, -216]}, "second": {"300 K": [-753, -555, -357, -162], "600 K": [-796, -598, -399, -198], "900 K": [-810, -612, -413, -211]}, "third": {"300 K": [-768, -570, -372, -184], "600 K": [-823, -625, -426, -227], "900 K": [-830, -631, -432, -229]}}, "conductivity_over_relaxation_time_1e18_per_ohm_m_s": {"300 K": [0.0022, 0.022, 0.21, 1.8], "600 K": [0.0013, 0.013, 0.13, 1.2], "900 K": [0.00097, 0.0097, 0.096, 0.9]}, "conductivity_over_relaxation_time_by_axis_1e18_per_ohm_m_s": {"best conducting": {"300 K": [0.0028, 0.028, 0.28, 2.4], "600 K": [0.0017, 0.017, 0.17, 1.5], "900 K": [0.0012, 0.012, 0.12, 1.2]}, "second": {"300 K": [0.0025, 0.025, 0.24, 2.1], "600 K": [0.0014, 0.014, 0.14, 1.3], "900 K": [0.001, 0.01, 0.099, 0.92]}, "third": {"300 K": [0.0012, 0.012, 0.12, 1.0], "600 K": [0.00084, 0.0084, 0.083, 0.79], "900 K": [0.00067, 0.0067, 0.067, 0.63]}}, "fermi_level_above_the_conduction_band_bottom_eV": {"300 K": [-0.18, -0.12, -0.06, 0.01], "600 K": [-0.41, -0.29, -0.17, -0.04], "900 K": [-0.65, -0.47, -0.29, -0.1]}, "conductivity_mass_in_electron_masses": {"300 K": [13, 13, 13, 15], "600 K": [21, 21, 22, 24], "900 K": [29, 29, 29, 31]}, "seebeck_mass_in_electron_masses": {"300 K": [7.8, 7.8, 7.8, 7.2], "600 K": [5.6, 5.6, 5.5, 5.1], "900 K": [4.1, 4.1, 4.0, 3.7]}, "highest_power_factor_over_relaxation_time_1e10_W_per_m_K2_s": {"300 K": 5.3, "600 K": 5.2, "900 K": 4.3}, "doping_at_that_power_factor_per_cm3": {"300 K": 8e+20, "600 K": 1e+21, "900 K": 1e+21}, "seebeck_coefficient_at_that_power_factor_microvolt_per_K": {"300 K": -190, "600 K": -208, "900 K": -217}, "gap_of_these_bands_eV": 3.03}, "structure": {"cell": {"a": 5.872, "b": 6.17, "c": 10.459, "beta": 123.87}, "sites": [["Ca", "2a", 0, 0, 0], ["Pb", "4e", 0.2437, 0.0493, 0.731], ["U", "2d", 0.5, 0, 0.5], ["O", "4e", 0.1674, 0.1692, 0.4771], ["O", "4e", 0.279, 0.727, 0.4518], ["O", "4e", 0.355, 0.0441, 0.2601]], "relaxed_in": "r²SCAN", "starting_structure": "a calculated one from the Materials Project"}, "ground_state": {"method": "r²SCAN", "program": "dft", "energy_above_hull_meV_per_atom": 61, "magnetic_order": "none"}, "notes_on_the_results": {"notes": ["Those differ slightly, which adds to the error of any difference between the runs, and can by itself fail a check.", "The electrons are so heavy that they may hop rather than move in bands, which the calculation assumes.", "The bands are r²SCAN's, corrected by a fit to HSE06's own levels at 36 k-points. Near the edges the fit misses a point that is left out of it by about 6 meV, on average.", "The bands have a gap of 3.03 eV, against a gap of 1.70 eV in r²SCAN with spin–orbit coupling. HSE06 places f bands only roughly, so these results would be unreliable if the narrow f bands of U lay near a band edge, which this calculation doesn't tell.", "Within 0.3 eV of their bottom, the conduction bands have minima at a point near k = (0.25, 0.5, 0.04) (2 valleys). Here k is in the reciprocal axes of the conventional cell. Valleys with a barrier of under 15 meV between them count as one. Where two bands cross, the interpolation can make the crossing look like a valley.", "The electrons are so heavy that their band is probably the f band of U, so these values are unreliable.", "The sums count the calculated bands' states within 1.2 eV of the band edges, with BoltzTraP2's limit on the Fermi function's argument (fd._FD_XMAX) set to 60. For the second set, our script finds the mean squared velocity at each energy in bins of 0.005 meV, on up to eight randomly shifted k-meshes.", "BoltzTraP2 interpolated the bands from 532 k-points that symmetry leaves distinct, and misses further points near the edges by about 1 meV. The crystal's lattice planes lie up to 8.7 Å apart, so each k-point near a band edge was put on a line of 12 across the zone, at right angles to those planes. As a check, the sums were repeated with lines of half as many, and with a Fourier series that is smoother from one line to the next, each time with other random shifts. That changes the given tables of Seebeck coefficients and conductivities by 1% or less, with a coefficient's size taken as at least 86 μV/K and at most 500.", "The highest power factor is sought among the dopings of 10¹⁷ to 10²¹ per cm³ that give the coefficient the carriers' own sign, and leave the Fermi level within 0.5 eV of the gap. At 600 and 900 K it is still rising at one of those limits."]}, "run_times": {"this_property": ["r²SCAN+SOC single point with band energies, 7 runs (20 atoms, 36 k-points): from 26 s (bands at 6 k-points) to 52 s (bands at 44 k-points) on 16 vCPUs, summing to 4.3 min.", "Gaussian-process model of a hybrid's correction to the bands, 3 runs: 1 to 2 s each on 4 vCPUs (AMD EPYC), summing to 5 s.", "HSE06+SOC single point with band energies, 3 runs (20 atoms, 12 k-points, light settings): from 16 min to 22 min (both of those: bands at 9 k-points) on 32 vCPUs, summing to 57 min.", "r²SCAN+SOC single point with band energies, 5 runs (20 atoms, 36 k-points): from 5.3 min to 10 min (both of those: bands at 77 k-points) on 16 vCPUs (Intel Xeon), summing to 39 min.", "BoltzTraP2, band interpolation and Boltzmann transport, 3 runs (20 atoms, 14 bands): from 13 s (532 irreducible k-points) to 24 s (333 irreducible k-points) on 4 vCPUs, summing to 61 s.", "BoltzTraP2, band interpolation and search for valleys (20 atoms, 14 bands, 151 irreducible k-points): 4 s on 4 vCPUs (Intel Xeon).", "Together these used 42 vCPU-hours."]}}